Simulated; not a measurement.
{"material": "amorphous Zr₅₉Al₂₄Hf₁₇ oxynitride with 15% N", "family": "amorphous high-κ oxides", "design": {"base": "Zr", "second": "Hf", "second_percent": 17, "third": "Al", "third_percent": 24, "fourth": null, "fourth_percent": 0, "nitrogen": 15}, "nominal_atomic_percent": {"Al": 8.73, "Hf": 6.18, "N": 9.54, "O": 54.08, "Zr": 21.46}, "method": "The learned potential PET-MAD-S 1.6 cooled 6 melts of about 99 atoms (starting temperature 3800 to 4300 K) at 84 to 95 K/ps, with its pressure corrected to DFT's, to 45% of their starting temperature, and then to 300 K in a few ps. r²SCAN+rVV10 then relaxed each glass's atoms and volume at 0 K. Springs kept the hot anions from pairing. So fast a quench leaves more disorder than a real glass has, and the composition may really crystallise or unmix. VASP then calculated the cells in r²SCAN+rVV10 at one k-point, without spin. A cell counts as relaxed if no force is over 0.15 eV/Å. A learned potential proposes how the ions follow a strain or a field, and directions in which it slides are pinned. That can leave one cell's modulus a fifth too high. The moduli are Voigt's averages, an upper bound. Neighbours are counted within 1.32 times the cation's usual distance to its three nearest anions, and their means are over the cations. The mean bond length averages each kind of bond's median. The formation energy is from the elements' crystals and molecules, whose runs had their own cutoff and k-meshes, with no correction. The electrons' responses are plain r²SCAN's. The spectrum is of independent electrons on a finer mesh, with the empty bands raised by HSE06's shift. Tauc's line is fitted where α is 30,000 to 200,000 per cm, and no gap is given where it ends well below the cells' lowest transitions. The index is at 633 nm, from ε∞ in a finite field, with that spectrum's dispersion.", "check_against_measurements": {"summary": "Against measurements on dense films and bulk glasses of oxides and oxynitrides, this method's mean error, and its root-mean-square error in a change, were: density 1% low and 5% (45 cases); Young's modulus 18% low and 21% (29 cases); index 1% high and 3% (34 cases); dielectric constant κ 3% low and 37% (76 cases); Tauc gap 13% low and 23% (31 cases, and 1 with no value). Over amorphous materials of all sorts, they were 1% high and 2% for 50 bond lengths, and 1% high and 13% for 53 coordination numbers. No formation energy or thermal conductivity was compared.", "properties": {"density": {"bar": "met", "least_change_taken_as_resolved": "12%"}, "Young's modulus": {"bar": "missed, with an error in a change of 21% (23% among films), against a bar of 11% and 64% for predicting no change", "least_change_taken_as_resolved": "26%"}, "refractive index": {"bar": "missed, with an error in a change of 4.1% among films, against a bar of 3.5% and 19% for predicting no change", "least_change_taken_as_resolved": "7%"}, "dielectric constant κ": {"bar": "missed, with an error in a change of 37% (45% among films), against a bar of 15% and 90% for predicting no change", "least_change_taken_as_resolved": "57%"}, "Tauc gap": {"bar": "missed, with an error in a change of 23%, against a bar of 9% and 39% for predicting no change", "least_change_taken_as_resolved": "26%"}, "mean bond length": {"bar": "missed, with an error in a change of 2.7% among films, against a bar of 2% and 22% for predicting no change", "least_change_taken_as_resolved": "4%"}, "mean coordination number": {"bar": "missed, with an error in a change of 13% (15% among films), against a bar of 10% and 69% for predicting no change", "least_change_taken_as_resolved": "17%"}}}, "known_limit": "In the comparison with measurements, five of nine films with much La or Zr had a calculated κ of 1.6 to 1.8 times the measured one, though two of LaLuO₃ had a third too little. So a rise in κ that comes from adding either may not be real.", "density_g_per_cm3": {"mean": 5.821, "standard_error": 0.102, "cells": 6}, "youngs_modulus_gpa": {"mean": 151.682, "standard_error": 3.658, "cells": 6}, "refractive_index": {"mean": 2.194, "standard_error": 0.022, "cells": 4}, "static_dielectric_constant": {"mean": 20.452, "standard_error": 1.02, "cells": 4}, "tauc_gap_ev": {"mean": 4.049, "standard_error": 0.116, "cells": 4}, "mean_coordination": {"mean": 5.861, "standard_error": 0.09, "cells": 6}, "mean_bond_length_angstrom": {"mean": 2.078, "standard_error": 0.005, "cells": 6}, "formation_energy_ev_per_atom": {"mean": -3.248, "standard_error": 0.007, "cells": 6}, "reuss_lower_bound_on_youngs_modulus_gpa": 136.478, "neighbours": {"Al": {"N": {"number": 0.635, "median_distance_angstrom": 1.869}, "O": {"number": 3.923, "median_distance_angstrom": 1.816}}, "Hf": {"N": {"number": 1.108, "median_distance_angstrom": 2.126}, "O": {"number": 4.973, "median_distance_angstrom": 2.114}}, "N": {"Al": {"number": 0.589, "median_distance_angstrom": 1.869}, "Hf": {"number": 0.732, "median_distance_angstrom": 2.126}, "Zr": {"number": 2.518, "median_distance_angstrom": 2.154}}, "O": {"Al": {"number": 0.634, "median_distance_angstrom": 1.816}, "Hf": {"number": 0.571, "median_distance_angstrom": 2.114}, "Zr": {"number": 2.059, "median_distance_angstrom": 2.14}}, "Zr": {"N": {"number": 1.11, "median_distance_angstrom": 2.154}, "O": {"number": 5.22, "median_distance_angstrom": 2.14}}}, "spectrum": {"note": "Near and below the gap it includes the defect states that so fast a quench leaves.", "photon_energy_ev": [3.0, 3.5, 4.0, 4.5, 5.0, 5.5, 6.0, 6.5, 7.0], "epsilon_2": [0.0, 0.0, 0.011, 0.277, 1.079, 2.156, 3.105, 4.143, 4.898]}, "notes_on_the_results": {"remarks": ["HSE06's highest filled and lowest empty levels at Γ, which may be a defect's, lie 3.88, 4.33, 4.09, 4.39 eV apart in the cells. It puts the six levels on each side of the gap 0.96 eV further apart, on average, than r²SCAN does.", "Tauc's line is fitted to the cells' mean r²SCAN spectrum of independent electrons, raised by that much, where α is 30,000 to 200,000 cm⁻¹. α first reaches 10,000 cm⁻¹ at 4.30 eV and 100,000 cm⁻¹ at 5.00 eV.", "The cells' own indices are 2.163, 2.228, 2.149, 2.236, and those cells' mean density is 5.849 g/cm³."]}, "run_times": ["melt and quench on the learned potential PET-MAD-S 1.6 (with VASP's single points, to correct its pressure), 6 runs (99 atoms): 6,213 to 9,658 s each on 4 vCPUs (AMD EPYC).", "r²SCAN+rVV10 relaxation in VASP, 6 runs (99 atoms): 241 to 771 s each on 16 vCPUs (AMD EPYC, Intel Xeon).", "r²SCAN response to a field in VASP, 4 runs (99 atoms): 1,409 to 2,778 s each on 16 vCPUs (AMD EPYC).", "r²SCAN+rVV10 force constants in VASP, 4 runs (99 atoms): 400 to 608 s each on 16 vCPUs (AMD EPYC, Intel Xeon).", "r²SCAN+rVV10 elastic constants in VASP, 6 runs (99 atoms): 679 to 1,085 s each on 16 vCPUs (AMD EPYC, Intel Xeon).", "HSE06 levels in VASP, 4 runs (99 atoms): 200 to 397 s each on 16 vCPUs (AMD EPYC, Intel Xeon).", "r²SCAN optical spectrum in VASP, 4 runs (99 atoms): 545 to 1,210 s each on 16 vCPUs (AMD EPYC, Intel Xeon)."]}